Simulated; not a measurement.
{"title": "Ga(CH₃)₃(g) → Ga(CH₃)₂* + CH₃*, at two bonded surface atoms (bare Ga and bare As) on GaAs(110), strained by +3.0% in its plane", "sort": "dissociative adsorption", "process": "epitaxy on GaAs from the vapour, or its doping, pretreatment or contamination", "equation": "Ga(CH₃)₃(g) → Ga(CH₃)₂* + CH₃*", "surface": "GaAs(110), strained by +3.0% in its plane: unreconstructed, and the face of cleavage rather than the usual one of growth. It is clean. The site is two bonded surface atoms (Ga and As), which are bare. In the equation, * marks a group on the surface.", "molecules": ["trimethylgallium"], "series": [{"series": "dissociative adsorption, as the strain changes (reaction: Ga(CH₃)₃(g) → Ga(CH₃)₂* + CH₃*; crystal: GaAs; face: (110); cover of the other sites: none; at two bonded surface atoms (bare Ga and bare As))", "what_changes": "the strain", "here": "strained by +3.0% in its plane"}, {"series": "dissociative adsorption, as the reaction changes (crystal: GaAs; face: (110); cover of the other sites: none; strain: strained by +3.0% in its plane; at two bonded surface atoms (bare Ga and bare As))", "what_changes": "the reaction", "here": "Ga(CH₃)₃(g) → Ga(CH₃)₂* + CH₃*"}], "method": {"slab": "The slab has 5 atomic layers, and was built, before its strain, at the bulk's r²SCAN+rVV10 lattice constants. Its lowest layer is held, as is the underside's ending of H. The top's reconstruction and cover were chosen, and weren't tested against others. For this record DFT relaxed all but the 24 held atoms of the slab's 72 (Ga₃₀As₃₀H₁₂), in a periodic cell of 12.34 by 11.63 Å at 90° (1.44 nm²) that is 27.5 Å high.", "dft": "Plane-wave PAW DFT in our DFT code, with a cutoff of 510 eV (around which the plane waves fade out), a 2×2 mesh of k-points shifted from Γ by 0.5 and 0.5 of a step, Gaussian smearing of 0.02 eV and a dipole correction. Each gas is one molecule in a box, at the same cutoff. Structures were converged on r²SCAN+rVV10's own forces, to 0.03 eV/Å unless a doubt says otherwise, by our optimiser, in which a learned potential only chooses the next point. Each energy is then a single point with a search for lower electronic states, magnetic ones included. The values in HSE06-D3(BJ), rev-vdW-DF2, RPBE and ωB97M-V are such single points on r²SCAN+rVV10's structures, and not those methods' own minima or saddles. RPBE has no dispersion term, so can put a state that dispersion binds, as it does a large adsorbed molecule, far too high.", "search": "Paths were searched with the potential PET-MAD (PET-MAD-S 1.6, learned from r²SCAN without spin), with D3(BJ) added. From 2 choices of reacting atoms it relaxed 97 poses with the bonds half made, tried to climb from 16 of them to saddles, and drove the bonds from 10 other starts, and found 11 paths, repeats included. The choices were of these sorts: Ga(CH₃)₂ goes to the Ga atom and CH₃ to the As atom; Ga(CH₃)₂ goes to the As atom and CH₃ to the Ga atom. 2 of the lowest paths were then tried in DFT. The record gives one that runs downhill from the gas if there is one, and otherwise the lowest, preferring those without side reactions. A lower path, or another reaction altogether, may exist. Any barrier between the gas and the path's start wasn't searched for in DFT.", "zero_point_terms": "They are harmonic, from the vibrations of 19 atoms at and around the reacting bonds, with all the others held. Each is for r²SCAN+rVV10's own states, and needn't suit a method whose value is between others.", "warnings": "The optimiser's points go through the program's interface for dynamics, which can warn of a trajectory's energy whenever the search jumps to an unrelated structure. A real change of electronic state at a given structure shows against its single point, and is then listed as a doubt."}, "known_errors": ["This sort of step missed our check against measurements. Against 3 measured activation energies of hydrides' and HCl's sticking on Si(001) and Ge(001), with zero-point terms added and the lowest of our mechanisms for each, r²SCAN+rVV10 was off by 0.33 eV on average (98% of their mean size), and too low in each. On the same structures the error was 0.26 eV (77%) in HSE06-D3(BJ), 0.21 eV (62%) in rev-vdW-DF2, 0.19 eV (57%) in RPBE. An apparent activation energy of sticking is only a rough measure of the saddle's energy from the gas.", "In 94 random steps of this kind, a second search with two to four times the tries found a path more than 0.1 eV lower, or one with no barrier, in 6, where barriers averaged 1.0 eV. Six slower ones hadn't ended, and neither search can find a mechanism that wasn't among its routes.", "On our structures, mostly of non-metals, VASP's single points repeated 133 of r²SCAN+rVV10's barriers to 0.008 eV on average (1% of their mean size), and 159 reaction energies to 0.012 eV (1%). A finer k-mesh moved such values by under 0.01 eV on average (under 1%), and by 0.17 eV at most.", "Energies are electronic ones, extrapolated to no smearing, with no zero-point, thermal or entropy terms and no spin–orbit coupling. They hold for this slab and coverage, and the slab's size wasn't varied for this case."], "reacting_bonds": {"site_and_mechanism": "Ga(CH₃)₂ goes to the As atom and CH₃ to the Ga atom", "bonds_to_form": ["Ga73–As2", "C74–Ga5"], "bonds_to_break": ["Ga73–C74"]}, "outcome": "No barrier was found along this path. DFT followed it downhill to the reacted state. It starts 0.24 eV below the reactants apart, with the gas's nearest atom 3.7 Å from one of the surface's. The gas can also stay whole, as the adsorbed complex, and the barrier from that is unknown.", "values": [{"quantity": "barrier from the path's start to its end", "definition": "No saddle was found, in r²SCAN+rVV10. The other methods didn't test that.", "eV": {"r²SCAN+rVV10": 0.0}}, {"quantity": "adsorption energy", "definition": "The energy of the adsorbed complex less that of the reactants apart. It's negative where the gas binds, before it reacts. Only places near the reacting sites were searched.", "eV": {"r²SCAN+rVV10": -0.96, "HSE06-D3(BJ)": -1.11, "rev-vdW-DF2": -0.77, "RPBE": 0.16, "ωB97M-V": -0.95}, "agreement": "The slab's 4 methods with dispersion agree on the sign, and span 0.34 eV, or 35% of r²SCAN+rVV10's value. RPBE, without dispersion, has the opposite sign to r²SCAN+rVV10.", "zero_point_term_to_add_eV": {"r²SCAN+rVV10": 0.03}}, {"quantity": "reaction energy", "definition": "The energy of the path's end less that of the reactants apart. It's negative where the step releases energy. The product is the minimum in which this path ends, and may not be the lowest.", "eV": {"r²SCAN+rVV10": -1.46, "HSE06-D3(BJ)": -1.67, "rev-vdW-DF2": -1.21, "RPBE": -0.21, "ωB97M-V": -1.53}, "agreement": "The slab's 4 methods with dispersion agree on the sign, and span 0.46 eV, or 32% of r²SCAN+rVV10's value. RPBE, without dispersion, has the same sign as r²SCAN+rVV10.", "zero_point_term_to_add_eV": {"r²SCAN+rVV10": 0.05}}], "states": {"about": "All of these are r²SCAN+rVV10's, unless a key names another method. An atom's number is its place in the cell, and a bonded neighbour is any atom within about 1.3 times the sum of the covalent radii, which at a saddle can be a mere contact. Energies count from the surface before the step, with any arriving gas far away. A slab's gap and edges are those of the whole thin slab at its k-points, surface states and underside included, so they aren't the material's own. Those points omit Γ, so they can overstate even the slab's gap, and serve only to compare states. Where a molecule has no bound empty level, its LUMO is a state of its box. The dipole is the whole cell's, and is positive where its positive end is on top.", "in_order": [{"state": "the surface before the step", "is": "a minimum", "bonded_neighbours_Å": {"As2": "Ga5 2.45, Ga4 2.45, Ga14 2.47", "Ga5": "As17 2.43, As2 2.45, As3 2.45"}, "bader_charges_e": {"As2": -0.62, "Ga5": 0.67}, "gap_eV": {"r²SCAN+rVV10": 1.76, "HSE06-D3(BJ)": 2.14}, "band_edges_from_the_vacuum_eV": {"r²SCAN+rVV10": {"highest_filled": -5.54, "lowest_empty": -3.78}, "HSE06-D3(BJ)": {"highest_filled": -5.71, "lowest_empty": -3.57}}, "dipole_e_Å": -0.15}, {"state": "the arriving gas", "is": "a molecule of GaC₃H₉", "lengths_Å": {"Ga73–C74": 1.96}, "bonded_neighbours_Å": {"Ga73": "C78 1.96, C74 1.96, C82 1.96", "C74": "H76 1.09, H77 1.09, H75 1.09, Ga73 1.96"}, "bader_charges_e": {"Ga73": 1.31, "C74": -0.41}, "homo_lumo_gap_eV": {"r²SCAN+rVV10": 5.45, "HSE06-D3(BJ)": 6.18}}, {"state": "the adsorbed complex", "is": "a minimum off the path, the lowest that was found with the gas whole, which may lie at another site", "energy_eV": -0.96, "lengths_Å": {"Ga73–C74": 2.01, "Ga73–As2": 2.69, "H76–Ga10": 2.45}, "bonded_neighbours_Å": {"As2": "Ga4 2.46, Ga5 2.47, Ga14 2.48, Ga73 2.69", "Ga10": "As22 2.44, As8 2.46, As7 2.47", "Ga73": "C78 1.97, C82 2.00, C74 2.01, As2 2.69", "C74": "H77 1.09, H75 1.09, H76 1.10, Ga73 2.01", "H76": "C74 1.10"}, "bader_charges_e": {"As2": -0.73, "Ga10": 0.72, "Ga73": 1.27, "C74": -0.42, "H76": -0.04, "sum over the atoms from the gas": -0.11}, "gap_eV": {"r²SCAN+rVV10": 1.82, "HSE06-D3(BJ)": 2.2}, "dipole_e_Å": -0.17}, {"state": "the path's start", "is": "no minimum, but the point from which DFT's free relaxation began, as the potential's search placed it", "energy_eV": -0.24, "lengths_Å": {"Ga73–As2": 4.3, "C74–Ga5": 4.22, "Ga73–C74": 1.96}}, {"state": "the path's end", "is": "a minimum", "energy_eV": -1.46, "lengths_Å": {"Ga73–As2": 2.42, "C74–Ga5": 1.97, "Ga73–C74": 4.79}, "bonded_neighbours_Å": {"As2": "Ga73 2.42, Ga4 2.46, Ga14 2.48, Ga5 2.61", "Ga5": "C74 1.97, As17 2.48, As3 2.48, As2 2.61", "Ga73": "C82 1.95, C78 1.96, As2 2.42", "C74": "H77 1.09, H75 1.09, H76 1.09, Ga5 1.97"}, "bader_charges_e": {"As2": -0.81, "Ga5": 0.93, "Ga73": 1.14, "C74": -0.39, "sum over the atoms from the gas": -0.05}, "gap_eV": {"r²SCAN+rVV10": 1.8, "HSE06-D3(BJ)": 2.19}, "dipole_e_Å": 0.15}]}, "structures": {"about": "Positions in Å of the reacting groups and the atoms that hold them, with the vacuum along +z. The slab is periodic in its plane, so two bonded atoms may be printed a cell apart. The minima and saddles are r²SCAN+rVV10's.", "the path's start": "As2 4.12 1.27 15.33; As3 8.23 1.25 15.32; Ga4 2.05 2.43 14.68; Ga5 6.18 2.44 14.69; Ga14 4.11 -0.06 13.23; As17 6.17 4.33 13.17; Ga73 4.46 2.51 19.43; C74 5.94 3.60 18.73; H75 6.82 3.01 18.50; H76 5.66 4.20 17.86; H77 6.23 4.31 19.52; C78 4.85 0.93 20.52; H79 5.75 0.41 20.19; H80 5.03 1.26 21.55; H81 4.02 0.23 20.55; C82 2.60 3.12 19.24; H83 1.92 2.29 19.05; H84 2.29 3.58 20.18; H85 2.48 3.87 18.45", "the path's end": "As2 4.13 1.43 15.07; As3 8.25 1.23 15.33; Ga4 1.93 2.43 14.66; Ga5 6.34 2.82 15.21; Ga14 4.12 -0.09 13.11; As17 6.18 4.27 13.21; Ga73 4.00 -0.46 16.58; C74 6.12 3.82 16.89; H75 6.11 3.14 17.74; H76 6.96 4.51 17.01; H77 5.20 4.40 16.88; C78 5.72 -1.16 17.19; H79 6.52 -1.00 16.46; H80 6.02 -0.63 18.10; H81 5.64 -2.22 17.44; C82 2.28 -1.17 17.19; H83 1.51 -1.11 16.43; H84 2.40 -2.19 17.54; H85 1.94 -0.56 18.03"}, "run_times": ["relaxations with the learned potential PET-MAD and D3(BJ) (72 atoms): 28 s on 8 vCPUs (AMD EPYC).", "search for the step's paths with the learned potential PET-MAD and D3(BJ) (85 atoms): 2,613 s on 16 vCPUs (AMD EPYC).", "r²SCAN+rVV10 relaxation in our DFT code, with the learned potential PET-MAD choosing the steps, 3 runs (72 to 85 atoms): 88 to 814 s each on 16 vCPUs (AMD EPYC, Intel Xeon).", "r²SCAN+rVV10 single point in our DFT code, with a search for lower electronic states, 5 runs (72 to 85 atoms): 175 to 381 s each on 16 vCPUs (AMD EPYC, Intel Xeon).", "r²SCAN+rVV10 relaxation of a molecule in our DFT code, with the learned potential PET-MAD choosing the steps (13 atoms): 19 s on 8 vCPUs (AMD EPYC).", "r²SCAN+rVV10 single point of a molecule in our DFT code, with a search for lower electronic states (13 atoms): 30 s on 8 vCPUs (AMD EPYC).", "r²SCAN+rVV10 search for saddles and their ends in our DFT code, with the learned potential PET-MAD choosing the steps (85 atoms): 2,951 s on 16 vCPUs (Intel Xeon).", "rev-vdW-DF2 single point of a molecule in our DFT code, with a search for lower electronic states (13 atoms): 15 s on 8 vCPUs (AMD EPYC).", "RPBE single point of a molecule in our DFT code, with a search for lower electronic states (13 atoms): 14 s on 8 vCPUs (AMD EPYC).", "HSE06-D3(BJ) single point of a molecule in our DFT code, with a search for lower electronic states (13 atoms): 25 s on 8 vCPUs (AMD EPYC).", "ωB97M-V single point of a molecule in our DFT code, with a search for lower electronic states (13 atoms): 55 s on 8 vCPUs (AMD EPYC).", "rev-vdW-DF2 single point in our DFT code, with a search for lower electronic states (72 atoms): 243 s on 16 vCPUs (Intel Xeon).", "RPBE single point in our DFT code, with a search for lower electronic states (72 atoms): 91 s on 16 vCPUs (AMD EPYC).", "HSE06-D3(BJ) single point in our DFT code, with a search for lower electronic states (72 atoms): 23 s on one H100.", "ωB97M-V single point in our DFT code, with a search for lower electronic states (72 atoms): 68 s on one H100.", "rev-vdW-DF2 single points on 2 structures in our DFT code, with a search for lower electronic states (85 atoms): 230 s on 16 vCPUs (AMD EPYC).", "RPBE single points on 2 structures in our DFT code, with a search for lower electronic states (85 atoms): 198 s on 16 vCPUs (Intel Xeon).", "HSE06-D3(BJ) single points on 2 structures in our DFT code, with a search for lower electronic states (85 atoms): 50 s on one H100.", "ωB97M-V single points on 2 structures in our DFT code, with a search for lower electronic states (85 atoms): 141 s on one H100.", "r²SCAN+rVV10 force constants by finite differences in our DFT code, 3 runs (72 to 85 atoms): 517 to 3,700 s each on 16 vCPUs (AMD EPYC, Intel Xeon).", "r²SCAN+rVV10 force constants by finite differences in our DFT code (13 atoms): 217 s on 8 vCPUs (AMD EPYC)."]}